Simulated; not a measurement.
{"formula": "Mn3Fe2SiC", "space_group": "Cmcm", "property": "magnetic ground state among collinear orders", "method": {"name": "r²SCAN", "program": "dft", "known_error": "On metals of V to Ni other than oxides and halides in our tests, it told rightly whether a magnet has a net moment or is an antiferromagnet in 82 of 96, made strong magnets' net moments 14% too large on average, and gave moments to 13 of 22 that have no magnetic order. Its competing phases and elements may have used any of our builds. Put on one zero, their energies agreed within 0.13 meV per atom in nine of ten, but about one magnetic run in fifty ended in another state."}, "notes": ["The moments are spins alone, and a site's is that within a sphere whose radius is about 0.4 of its atom's shortest bond.", "A label such as Mn1 counts that element's sites, in the structure's order.", "r²SCAN puts the magnetic metals Cr, Fe and Co too low in energy beside many of their compounds, so one that has been made can seem unstable, most of all where that element is among its competing phases.", "Plain r²SCAN's moments in the antiferromagnetic metals that we tested were about right where the measured ones are large, but 1 to 2 μB too high where those are about 2 μB or less. Plain r²SCAN also gives moments, small or large, to many metals that have no magnetic order.", "r²SCAN's large moments on Mn made several metals' volumes over 5% too large in our tests."], "caution": "Some of these results are doubtful; see the notes after them.", "values": {"magnetic_order": "antiferromagnetic", "kind_of_order_is_decided_in_this_method": true, "net_moment_μB_per_formula_unit": 0.0, "site_moments_μB": {"Mn1": [3.33, -3.33], "Mn2": [3.18, -3.18], "Mn3": [3.07, -3.07], "Fe2": [1.74, -1.74], "Fe1": [1.78, -1.78], "Si": [0.03, -0.03]}, "list_of_orders": [{"order": "the ground state's order (spins opposed in none of the Fe1–Fe2 pairs at 2.41 Å, none of the Fe2–Mn1 pairs at 2.49 Å and all of the Mn2–Mn3 pairs at 2.64 Å)", "energy_meV_per_magnetic_atom": -105}, {"order": "spins opposed in none of the Fe1–Fe2 pairs at 2.41 Å, all of the Fe2–Mn1 pairs at 2.49 Å and all of the Mn2–Mn3 pairs at 2.64 Å", "energy_meV_per_magnetic_atom": -40}, {"order": "spins opposed in none of the Fe1–Fe2 pairs at 2.41 Å, all of the Fe2–Mn1 pairs at 2.49 Å and none of the Mn2–Mn3 pairs at 2.64 Å", "energy_meV_per_magnetic_atom": -32}, {"order": "parallel spins", "energy_meV_per_magnetic_atom": 0}, {"order": "spins opposed in all of the Fe1–Fe2 pairs at 2.41 Å, none of the Fe2–Mn1 pairs at 2.49 Å and all of the Mn2–Mn3 pairs at 2.64 Å (1.1 to 1.6 μB on Fe)", "energy_meV_per_magnetic_atom": 2.1}, {"order": "Fe opposed to Mn (spins opposed in none of the Fe1–Fe2 pairs at 2.41 Å, all of the Fe2–Mn1 pairs at 2.49 Å and none of the Mn2–Mn3 pairs at 2.64 Å)", "energy_meV_per_magnetic_atom": 18.2}]}, "structure": {"cell": {"a": 10.133, "b": 8.031, "c": 7.65}, "sites": [["Mn", "4c", 0, 0.0546, 0.25], ["Mn", "4c", 0, 0.6266, 0.25], ["Mn", "16h", 0.1421, 0.165, 0.5603], ["Fe", "8e", 0.3678, 0, 0], ["Fe", "8g", 0.1291, 0.3184, 0.25], ["Si", "8g", 0.2483, 0.0714, 0.25], ["C", "8f", 0, 0.3186, 0.0529]], "relaxed_in": "r²SCAN", "starting_structure": "a calculated one from the Materials Project"}, "ground_state": {"method": "r²SCAN", "program": "dft", "energy_above_hull_meV_per_atom": 38}, "notes_on_the_results": {"notes": ["By their coarse meshes of k-points, the list's energies can be several meV off.", "The crystal's relaxation began in space group Cmc2_1 with 28 atoms in the primitive cell, and ended within 0.03 Å of the higher symmetry of space group Cmcm.", "Spins are parallel out to 2.62 Å, and opposed in all of the Mn2–Mn3 pairs at 2.64 Å and in all of the Fe2–Mn3 pairs at 2.68 Å.", "This is the lowest state found from 89 collinear starts. The list's distances and energies, per Mn or Fe atom, are from rougher runs with fewer k-points, on one structure close to the final one. With the two compared states relaxed and with the full k-points, this state lies 68 meV per Mn or Fe atom below parallel spins. The list leaves out further states, from −27 up."]}}